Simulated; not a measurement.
{"formula": "LaCuSi", "space_group": "I4_1md", "property": "orbital make-up of the electronic states", "method": {"name": "r²SCAN, with Löwdin's projections of the states", "program": "our DFT code", "known_error": "In our tests on 61 crystals, our DFT code and VASP agreed within 0.05 eV on a centre and 1 point on a share nine times in ten, but another choice of orbitals often changes a share by 10 to 60% of itself, and typically moves a centre by 0.1 eV, or by 0.3 for an early metal's d and 0.7 for a metal's p."}, "notes": ["Our DFT code projects the states on free atoms' orbitals, made orthogonal by Löwdin's method, and our own script averages over energy, so counts and shares are approximate.", "A shell's centre is the mean energy of the middle 80% of its filled states, over all its element's atoms, and its marks are the means around their 10% and 90% points. Its count includes its share of the bonds, so a formally empty shell has one too.", "Energies are from the Fermi level, and states are counted down to −12 eV, or −17 for La 5d and Si 3p. A shell may have gaps between its marks, so its centre is a mean and needn't be a level. Weight in a distant band can pull a mark far out, and the centre too.", "Densities of states are of both spins, and are converged to about 5%, except beside narrow peaks and in dips. Those at the Fermi level are averaged over about 0.1 eV, so beside a steep edge they take in its tail.", "The rest of the states lies in shells that aren't named, such as most elements' outer s, or in no orbital, as between the atoms. Most metals' empty p shells aren't projected on, so their neighbours' counts and shares take in part of that weight.", "The d shell of La is wide enough to take in part of the neighbours' states, so its weight in the filled states and at the Fermi level can be too high.", "The f shell of La is empty in the free atom, so its count is mixed in from other states, and its weight in the filled states and at the Fermi level depends much on the projection."], "values": {"filled_shells": {"La 5d": {"electrons_per_atom": 2.2, "centre_eV": -2.35, "lower_mark_eV": -6.8, "upper_mark_eV": -0.4}, "La 4f": {"electrons_per_atom": 0.2, "centre_eV": -1.65, "lower_mark_eV": -4.6, "upper_mark_eV": -0.2}, "Cu 3d": {"electrons_per_atom": 9.7, "centre_eV": -3.42, "lower_mark_eV": -3.9, "upper_mark_eV": -2.6}, "Si 3p": {"electrons_per_atom": 3.3, "centre_eV": -2.16, "lower_mark_eV": -4.5, "upper_mark_eV": -0.5}}, "states_at_the_fermi_level_per_eV_per_atom": 0.67, "mean_states_per_eV_per_atom_in_ranges_from_the_fermi_level": {"−1.5 to 0 eV": 0.69, "−0.3 to 0 eV": 0.46, "0 to 0.3 eV": 0.75, "0 to 1.5 eV": 0.45}, "shares_at_the_fermi_level_percent": {"La 5d": 53, "Si 3p": 21, "Cu 3d": 6, "La 4f": 4, "the rest": 15}, "states_at_the_fermi_level_per_eV_per_atom_of_its_element": {"La 5d": 1.08, "La 4f": 0.083, "Cu 3d": 0.13, "Si 3p": 0.42}}, "structure": {"cell": {"a": 4.211, "c": 14.46}, "sites": [["La", "4a", 0, 0, 0], ["Cu", "4a", 0, 0, 0.4135], ["Si", "4a", 0, 0, 0.5818]], "relaxed_in": "r²SCAN", "starting_structure": "a calculated one from the Alexandria database"}, "ground_state": {"method": "r²SCAN", "program": "our DFT code", "energy_above_hull_meV_per_atom": 22, "magnetic_order": "none"}, "notes_on_the_results": {"notes": ["Within 1.5 eV of the Fermi level the density of states, per eV and atom and averaged over about 0.1 eV, is highest (1.04) at −1.35 eV. It stays above half of that from −1.88 to −0.28 eV, which reaches beyond those 1.5 eV. Within 1.5 eV of the Fermi level it is lowest (0.065) at +1.30 eV.", "The remaining notes are on the crystal's structure and ground state.", "The crystal lies 22 meV per atom above another structure of this formula, a measured one (COD 1542213) in space group P6_3/mmc."]}, "run_times": {"this_property": ["Our DFT code, r²SCAN single point with density of states (6 atoms, 9×9×9 k-mesh, 16×16×16 k-mesh for the density of states): 29 s on 16 vCPUs (Intel Xeon)."]}}